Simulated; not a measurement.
{"formula": "Ti2Rh2SbAs", "space_group": "Pm", "property": "point defect", "of": {"defect": "Ge on As's site", "site": ["As", "1a", 0.2455, 0, 0.2447]}, "method": {"name": "r²SCAN supercell at one k-point, searched from several starting structures in PBEsol, corrected for its size, and set against HSE06's band edges", "program": "VASP 6.6.1, with our DFT code for the band edges and the permittivity, and pydefect 0.10.1 for the correction", "known_error": "Twenty-four acceptors' levels were 0.26 eV from measured ones on average, and mostly too deep; formation energies were 0.5 eV off for Schottky and Frenkel pairs, nearly all in halides, and a like calculation of neutral oxygen vacancies was 0.8 eV off."}, "notes": ["This method can miss carriers that trap themselves on low-spin Co in its oxides, so it may miss one on Rh here, and a shallow level may in truth be deep.", "Only the nearest neighbours are listed, so longer bonds may be left out."], "caution": "The crystal's structure or ground state is in some doubt; see the notes after the results.", "structure": {"cell": {"a": 10.365, "b": 4.228, "c": 10.377, "beta": 109.5}, "sites": [["Ti", "1a", 0, 0, 0], ["Ti", "1a", 0.242, 0, 0.7521], ["Ti", "1a", 0.4932, 0, 0.4865], ["Ti", "1a", 0.7484, 0, 0.2462], ["Ti", "1b", 0.1203, 0.5, 0.363], ["Ti", "1b", 0.3678, 0.5, 0.1224], ["Ti", "1b", 0.6268, 0.5, 0.8768], ["Ti", "1b", 0.8684, 0.5, 0.6208], ["Rh", "1a", 0.2417, 0, 0.9986], ["Rh", "1a", 0.4967, 0, 0.7472], ["Rh", "1a", 0.7386, 0, 0.4892], ["Rh", "1a", 0.9984, 0, 0.2416], ["Rh", "1b", 0.1186, 0.5, 0.6287], ["Rh", "1b", 0.3684, 0.5, 0.3623], ["Rh", "1b", 0.6286, 0.5, 0.1279], ["Rh", "1b", 0.8779, 0.5, 0.8781], ["Sb", "1a", 0.4963, 0, 0.9988], ["Sb", "1a", 0.7474, 0, 0.7461], ["Sb", "1a", 0.9955, 0, 0.4949], ["Sb", "1b", 0.3691, 0.5, 0.6189], ["As", "1a", 0.2455, 0, 0.2447], ["As", "1b", 0.1212, 0.5, 0.8745], ["As", "1b", 0.6196, 0.5, 0.3692], ["As", "1b", 0.8733, 0.5, 0.1222]], "relaxed_in": "r²SCAN", "starting_structure": "a calculated one from the Open Quantum Materials Database"}, "values": {"host_band_gap_eV": 1.5, "stable_charges": [0, -1], "transition_levels": [{"charges": "0/-1", "above_valence_band_eV": 0.02, "below_conduction_band_eV": 1.48, "kind": "shallow acceptor"}], "formation_energy_with_fermi_level_at_valence_band_top_eV": {"0": 0.49, "-1": 0.5}, "formation_energy_with_fermi_level_in_mid_gap_eV": -0.24, "growth_for_these_energies": {"favours_the_defect": "most", "chemical_potentials_from_elements_at_0_K_eV": {"Ge": -0.2, "As": -0.74}, "in_equilibrium_with": ["the phases into which the crystal would decompose, in its place", "solid TiRhAs from OQMD", "solid TiRhGe from the Materials Project"]}}, "ground_state": {"method": "r²SCAN", "program": "our DFT code", "energy_above_hull_meV_per_atom": 18, "magnetic_order": "none"}, "notes_on_the_results": {"notes": ["Charges from +1 to −1 were calculated, in a supercell of 72 atoms whose images lie 10.4 Å apart. There, at one mean-value k-point, away from Γ, VASP relaxed ten defect structures with PBEsol, and then, with r²SCAN, the best at each charge that the defect held. A relaxation stops, often at its first step in the second functional, once it is predicted to gain under 4 meV more in the first or 8 meV in the second, and that gain is counted. One that runs out of steps may have up to 50 meV left. The size correction (after Kumagai and Oba) uses a static permittivity of 25 to 26 by axis. Of three sites it is on the one that is lowest at a charge of −1, by 0.04 and 0.05 eV in PBEsol. Its other charges were started only there, and on another site its levels may differ. Of the four sites that As has, only three were calculated.", "Aligned by the mean electrostatic potential, HSE06's valence-band top lies 0.22 eV below r²SCAN's, and its conduction-band bottom 0.33 eV above r²SCAN's, whose gap is 0.95 eV with the supercell's settings. These values leave out spin–orbit coupling, which narrows the ground state's gap by 0.04 eV. Unless it is said below, a deep level stays put while those edges move, so its depth changes by that edge's shift.", "The level (0/−1) is shallow: no deeper state of its hole was found by a search that began in PBEsol, and a hydrogen-like model with a calculated band mass of 0.88 free-electron masses binds it by roughly 0.018 eV.", "At a charge of −1, it has 4 Rh at 2.57 Å and 6 Ti at 2.91 to 2.94 Å, where As had 4 Rh at 2.55 Å and 6 Ti at 2.93 to 2.96 Å.", "These energies put the crystal 18 meV per atom above its competing phases of other formulas, which is within the functional's error, so it is taken as level with them, which narrows the chemical potentials' range or fixes them.", "With the Fermi level less than 0.99 eV below the conduction-band bottom its energy is below zero, so it would form until it had pushed the Fermi level back.", "The remaining notes are on the crystal's structure and ground state.", "Without spin–orbit coupling, a narrow gap in r²SCAN of a compound of Sb, Te, Hg or Tl can be too wide as well as too narrow."]}, "run_times": {"this_property": ["Our DFT code, r²SCAN single point (24 atoms, 24 k-points): 48 s on 4 vCPUs (Intel Xeon).", "Our DFT code, HSE06 single point with band energies (24 atoms, 48 k-points, bands at 3 k-points): 10 min on 32 vCPUs (Intel Xeon).", "Our DFT code, r²SCAN single point with band energies (24 atoms, 48 k-points, bands at 4 k-points): 10 s on 16 vCPUs (AMD EPYC).", "Our DFT code, r²SCAN DFPT Γ-point phonons, permittivity and Born charges with their ground state (24 atoms, 60 k-points, further k-points of its own for the field's response): 14 min on 16 vCPUs (Intel Xeon).", "pydefect, finite-size charge corrections, 9 runs: 2 to 4 s each on 4 vCPUs (Intel Xeon), summing to 24 s.", "Its runs, timed or not, include those on the perfect crystal, and any on an element, but not those behind its hull of competing phases."]}}